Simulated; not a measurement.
{"formula": "Sr3Sc2Bi4", "space_group": "C2/m", "property": "Bader charges", "method": {"name": "r²SCAN+rVV10, with Bader's analysis of the density", "program": "our DFT code", "known_error": "In our tests on over 100 crystals, our DFT code's and VASP's mean charges of an element differed by 0.01 e in the median, and by about 0.3 e at most, in perchlorates, where our DFT code's match a calculation with all the electrons."}, "notes": ["Sites are numbered by element in the order of the structure's list, and are given only where an element's atoms differ by 0.05 e or more.", "A Bader charge is not an oxidation state: in a salt it's usually smaller, and in an alloy it also counts how the atoms share the space.", "Our own script averages the atoms' charges, and gives any maximum of the density on a bond between two like atoms of a non-metal or metalloid to those atoms.", "Electrons between the atoms, as in an electride, count as an atom's unless the density has a maximum there.", "The values leave out spin–orbit coupling."], "values": {"mean_charges_e": {"Sr": 1.4, "Sc": 1.46, "Bi": -1.78}, "charges_of_unlike_sites_e": {"Sr1": 1.34, "Sr2": 1.43, "Bi1": -1.86, "Bi2": -1.7}, "mean_basin_volumes_Å3": {"Sr": 21.9, "Sc": 14.8, "Bi": 54.1}}, "structure": {"cell": {"a": 17.237, "b": 4.727, "c": 8.183, "beta": 110.68}, "sites": [["Sr", "2a", 0, 0, 0], ["Sr", "4i", 0.1258, 0, 0.5505], ["Sc", "4i", 0.3286, 0, 0.01], ["Bi", "4i", 0.2191, 0, 0.222], ["Bi", "4i", 0.4893, 0, 0.277]], "relaxed_in": "r²SCAN+rVV10", "starting_structure": "a calculated one from the Alexandria database"}, "ground_state": {"method": "r²SCAN+rVV10", "program": "our DFT code", "energy_above_hull_meV_per_atom": 83, "magnetic_order": "none"}, "run_times": {"this_property": ["Our DFT code, r²SCAN+rVV10 single point with Bader charges (9 atoms, 324 k-points, spin-polarised): 56 s on 16 vCPUs (AMD EPYC)."]}}